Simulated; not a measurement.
{"formula": "MnSnF4", "space_group": "P-1", "property": "refractive index and optical absorption", "method": {"name": "r²SCAN+U by independent particles, moved to HSE06's gap, without excitons, local fields, phonons or spin–orbit coupling", "program": "dft", "known_error": "We have no test on magnets, and in our tests on 54 other crystals with direct gaps over 1.2 eV, it missed the refractive index measured below the gap by 3% on average."}, "notes": ["In a magnet one shift for all transitions is crude, and those within an ion's own shell, which colour many such crystals, are missing.", "The onsets share the error of HSE06's gap. We have no test on such salts of divalent manganese, and in our tests on ten ionic halides without moments, to which it gave 4 to 6 eV, HSE06 was 1.1 to 2.6 eV narrower than the measured band gap.", "The remaining notes are on the crystal's structure and ground state.", "In our tests on five chlorides and bromides, the gap in r²SCAN with a U was up to 1.5 eV too narrow. We have tested no fluoride, whose gap may be several eV too narrow.", "r²SCAN+U can choose the wrong magnetic order, or give one to a crystal that really has none."], "values": {"refractive_index_at_long_wavelengths": 1.73, "electronic_permittivity": 3.0, "refractive_index_at_589_nm": 1.77, "refractive_index_at_589_nm_by_polarisation": {"at 54° from a": 1.74, "at 36° from a": 1.77, "at 4° from b": 1.81}, "birefringence_at_long_wavelengths": 0.058, "birefringence_at_589_nm": 0.07, "abbe_number": 27, "onset_of_direct_absorption_at_1_per_μm_eV": 4.72, "onset_above_band_gap_eV": 0.42, "onset_of_direct_absorption_at_10_per_μm_eV": 5.03, "direct_absorption_at_589_nm_per_μm": 0, "efficiency_of_an_ideal_solar_cell_0.5_μm_thick_by_direct_absorption_percent": 0.0}, "structure": {"cell": {"a": 5.192, "b": 5.552, "c": 6.847, "alpha": 71.22, "beta": 70.49, "gamma": 89.35}, "sites": [["Mn", "1a", 0, 0, 0], ["Mn", "1e", 0.5, 0.5, 0], ["Sn", "2i", 0.2253, 0.7336, 0.5615], ["F", "2i", 0.0246, 0.9883, 0.3095], ["F", "2i", 0.173, 0.4597, 0.3108], ["F", "2i", 0.2303, 0.3664, 0.8691], ["F", "2i", 0.3569, 0.8411, 0.8656]], "relaxed_in": "r²SCAN+U (U = 1.7 eV on Mn)", "starting_structure": "a calculated one from the Alexandria database"}, "ground_state": {"method": "r²SCAN+U", "program": "dft", "energy_above_hull_meV_per_atom": 16, "magnetic_order": "antiferromagnetic"}, "notes_on_the_results": {"notes": ["Every transition is moved up by 0.87 eV, which makes the least direct gap 4.29 eV, as in HSE06. That is also its band gap.", "The transition across r²SCAN+U's least direct gap is forbidden or nearly so: its Kane energy 2|p|²/m is under 0.01 eV. The first transition at that point whose mean Kane energy is 1 eV or more lies 0.70 eV higher.", "Direct absorption that is under 1 per μm, but can still matter in a thick piece, begins at the least direct gap of 4.29 eV.", "Some polarisation reaches 1 per μm at 4.67 eV, and at 4.81 eV all of them do, a spread of 0.14 eV. The first polarisation lies at 40° from b and the last at 17° from a, 74° apart.", "Up to 11 eV, the mean ε₂, smoothed, has peaks of 3.4 at 5.8 eV, 3.5 at 6.7 eV and 2.3 at 10.2 eV."]}, "run_times": {"this_property": ["HSE06 single point with band energies (24 atoms, 16 k-points, bands at 6 k-points, spin-polarised): 61 s on 16 vCPUs (AMD EPYC).", "r²SCAN+U single point with independent-particle optics, 2 runs (24 atoms, 147 k-points, spin-polarised): 88 s (1 k-point for the optics, 59 empty bands) and 44 min (94 empty bands) on 16 vCPUs (AMD EPYC).", "Together these used 12 vCPU-hours."]}}